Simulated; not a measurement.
{"material": "amorphous SiO₂/largely crystalline HfO₂ with an oxide layer of 75% V and 25% Sr", "family": "dipole layers between amorphous silica and largely crystalline hafnia", "design": {"dopant": "V", "codopant": "Sr", "share": 25}, "added_cations_1e14_per_cm2": {"Sr": 1.81, "V": 5.44}, "method": "Learned potentials made this structure. NEP89 quenched the two films, and PET-MAD relaxed them, and then, with every mass set to 25 u, melted the middle of the stack at 5000 K, held it at 3200 K for 4.5 ps, cooled it to 1400 K in 9 ps and then to 100 K, and relaxed it. r²SCAN at 500 eV (PAW, Γ point, dipole correction) then relaxed it for up to 12 steps, towards 0.12 eV/Å. Atoms tagged 0 stayed where the potentials put them, and those tagged 2 moved as one body. The undoped stacks' and crystalline oxides' values were calculated beforehand in the DFT code, with the same PAW files. A threshold shift is the vacuum step of a blank, which is the same stack with a layer of HfO₂, less this stack's.", "check_against_measurements": "This method missed its check: for six elements, differences between mean shifts were 0.32 V off, where 0.25 was allowed and predicting no change gives 0.44. That supports a large change's direction, and not its size. The other quantities are unchecked. Measured with Sr alone, in other stacks: the most negative of five caps of unknown dose (Kirsch et al., Applied Physics Letters, 2008), whose shifts were 0.25 to 0.6 V in size (Sivasubramani et al., VLSI Symposium 2007). No measured shift was compared for V.", "limits": "There is no silicon channel, gate metal or fixed charge, and the layer was put at the interface by hand. The potentials have no explicit long-range electrostatics. PET-MAD's energies favour large dipoles more than r²SCAN's do, so it probably exaggerates differences between layers. The slab's free faces can set its gap. The melt's height is fixed by an assumed volume for each oxide, which the added thickness mostly repeats.", "note": "This is one small glass. Its step scatters from glass to glass by 0.6 to 1.2 V, depending on the layer, so only the mean of many is a prediction. A state's shares are as the DFT code divides it among the atoms, and another division would give other shares.", "zero_of_the_shifts": "The blank only adds HfO₂ to HfO₂, which should shift nothing, yet its vacuum step lies 0.26 ± 0.05 V from that of the stack with no layer, for an unknown cause. So the zero of these shifts is unsure by about that much, and those from the blank were mostly more negative than the measured ones.", "threshold_shift_of_all_cells_V": {"mean": -0.378, "standard_error": 0.071, "cells": 126, "mean_from_the_stack_with_no_layer": -0.111}, "r2SCAN": {"vacuum_step_hafnia_less_silica_eV": -0.515, "slab_gap_eV": 1.699, "highest_filled_state_shares": {"O": 0.94, "Si": 0.0, "Hf": 0.05, "V": 0.01, "Sr": 0.0}, "lowest_empty_state_shares": {"O": 0.24, "Si": 0.0, "Hf": 0.03, "V": 0.73, "Sr": 0.0}, "threshold_shift_V": -0.751, "largest_force_left_eV_per_angstrom": 0.095, "dopants": {"Sr": {"effective_coordination_number": 4.7, "oxygen_bond_angstrom": 2.569, "share_of_its_oxygens_on_Si": 0.75, "share_of_its_oxygens_on_Hf": 0.25}, "V": {"effective_coordination_number": 3.74, "oxygen_bond_angstrom": 1.727, "share_of_its_oxygens_on_Si": 0.2, "share_of_its_oxygens_on_Hf": 0.56}}, "Si_O_Si_bridges": 44, "oxygens_on_one_Si": 8, "O_O_bonds": 0}, "structure_from_the_learned_potentials": {"cell_angstrom": [10.5, 10.5, 30.0], "elements": "O O Si O O O O O O Si Si O Si Si Si O O O Si O O O Si O O O Si Si O O Si O O O Si O Si O O Si O O O O O Si O Si O Si Si O O Si Si Si O O O O O Si O O O O Si Si O O O O Hf O O Hf Hf O O Hf O O O Hf O O O O O O O O O Hf O O O Hf Hf O O Hf O Hf O O Hf O Hf O Hf O O O Hf O Hf Hf O O O O O Hf Hf O Hf Hf Hf Hf O O O O O O Hf O O O O Hf O O O V O Sr O V O V O Sr O O V O O O O V O O O O O V O", "tags": "0111101110000010111110111110000101101110001000100110001101101110110101012112212111112221121122221122211112222121211112222211211211111122112222221111111111111111111111111", "positions_angstrom": [[4.499, 5.243, 8.193], [2.043, 2.826, 9.822], [7.02, 4.165, 12.174], [6.634, 5.699, 11.852], [3.796, 9.528, 16.281], [5.368, 9.921, 8.023], [7.238, 4.142, 13.782], [10.252, 7.888, 9.068], [10.449, 5.704, 10.623], [0.792, 3.009, 8.844], [7.914, 2.068, 6.569], [8.447, 5.785, 8.703], [2.76, 0.124, 5.829], [0.438, 2.083, 6.059], [9.507, 6.623, 9.651], [2.792, 8.955, 5.416], [4.473, 4.943, 13.429], [10.468, 10.068, 13.08], [0.451, 5.287, 12.134], [8.376, 7.314, 10.651], [1.703, 8.87, 11.662], [0.823, 3.657, 5.674], [3.121, 8.433, 10.927], [6.407, 1.038, 9.994], [6.638, 8.487, 11.768], [5.981, 2.95, 11.833], [2.636, 2.108, 11.127], [3.788, 9.513, 8.216], [1.086, 4.467, 8.125], [6.609, 2.054, 5.564], [2.963, 7.455, 6.246], [3.169, 7.013, 10.153], [4.731, 3.863, 5.939], [4.053, 1.542, 10.64], [4.373, 5.99, 9.668], [4.02, 1.155, 5.41], [3.428, 4.646, 12.226], [2.075, 5.526, 12.276], [4.15, 8.574, 12.17], [8.201, 5.135, 7.246], [9.337, 1.757, 5.816], [6.716, 5.608, 6.677], [9.175, 1.485, 12.083], [8.079, 3.522, 7.273], [2.84, 0.066, 7.448], [6.01, 0.874, 8.439], [5.739, 6.892, 9.814], [5.057, 2.26, 6.097], [9.622, 5.495, 6.475], [9.587, 2.882, 11.326], [5.523, 1.508, 11.28], [3.342, 8.028, 7.723], [1.396, 0.926, 5.369], [5.08, 5.308, 6.664], [9.371, 0.726, 13.568], [6.822, 7.062, 11.019], [7.493, 1.018, 7.76], [1.622, 0.934, 11.608], [8.31, 3.846, 11.287], [1.676, 6.366, 6.263], [4.19, 4.822, 10.78], [5.54, 9.257, 12.686], [9.985, 2.654, 9.764], [4.261, 6.503, 5.866], [3.443, 9.549, 9.796], [10.157, 5.787, 13.385], [0.707, 5.04, 6.613], [1.544, 10.182, 12.661], [0.707, 1.94, 7.641], [2.966, 3.092, 12.355], [5.08, 1.998, 7.71], [5.576, 0.353, 12.383], [8.941, 4.726, 23.092], [5.405, 10.186, 21.051], [8.974, 5.196, 17.146], [3.689, 2.139, 24.198], [7.189, 2.14, 24.2], [7.567, 7.573, 18.781], [5.438, 6.088, 24.573], [8.891, 9.089, 19.21], [1.887, 10.199, 20.976], [5.888, 9.053, 14.218], [7.06, 10.109, 18.931], [6.941, 0.838, 20.493], [0.185, 8.862, 22.816], [8.942, 3.284, 24.622], [3.689, 8.862, 22.813], [5.386, 4.751, 20.747], [5.141, 3.246, 18.018], [3.693, 6.14, 22.614], [10.302, 2.82, 19.913], [2.207, 2.066, 20.144], [7.183, 8.86, 22.815], [8.934, 9.974, 23.099], [7.187, 6.142, 22.614], [8.934, 0.84, 24.572], [0.982, 6.215, 16.355], [0.384, 6.639, 20.534], [5.437, 9.978, 23.102], [7.194, 3.612, 22.806], [1.938, 3.281, 24.616], [0.36, 0.981, 20.475], [1.327, 0.156, 16.384], [5.196, 9.267, 17.822], [8.85, 5.026, 20.864], [0.189, 6.142, 22.613], [5.442, 4.728, 23.091], [5.438, 0.843, 24.579], [0.186, 7.385, 24.202], [5.207, 2.15, 20.431], [3.688, 7.386, 24.202], [8.624, 10.078, 16.488], [8.933, 8.53, 24.627], [5.453, 3.011, 15.322], [8.925, 3.977, 18.886], [10.488, 7.82, 18.669], [7.317, 6.474, 20.522], [0.187, 2.138, 24.196], [1.937, 6.086, 24.569], [3.691, 3.61, 22.804], [1.937, 0.839, 24.569], [0.185, 0.891, 22.613], [9.04, 7.754, 20.786], [7.347, 6.512, 17.091], [7.184, 7.386, 24.203], [0.174, 5.306, 18.918], [1.635, 3.84, 19.414], [1.937, 9.973, 23.097], [9.977, 0.921, 16.786], [3.882, 6.51, 20.061], [4.49, 7.573, 18.456], [8.898, 10.482, 20.876], [1.771, 4.982, 21.013], [8.01, 0.004, 13.98], [3.695, 0.891, 22.615], [1.937, 8.529, 24.625], [3.637, 0.649, 20.477], [3.446, 4.635, 15.964], [7.185, 0.892, 22.616], [0.189, 3.611, 22.802], [5.434, 8.533, 24.631], [1.941, 4.725, 23.091], [8.938, 6.088, 24.571], [5.44, 3.286, 24.617], [9.314, 2.65, 17.39], [3.439, 3.516, 17.073], [2.158, 7.434, 20.391], [10.215, 4.2, 15.108], [1.763, 3.227, 17.412], [7.068, 9.791, 15.467], [9.97, 1.641, 14.754], [5.674, 4.43, 14.672], [10.261, 0.152, 18.729], [9.585, 9.53, 10.567], [6.6, 8.359, 16.487], [7.056, 5.092, 18.827], [2.847, 0.262, 15.678], [6.092, 5.576, 15.88], [7.441, 2.682, 19.638], [9.084, 7.432, 16.406], [4.082, 0.126, 18.686], [5.822, 3.55, 19.525], [3.336, 4.754, 18.781], [6.127, 0.342, 16.236], [0.275, 3.6, 12.142], [5.548, 7.275, 20.813], [3.422, 1.799, 16.116], [10.274, 6.606, 17.328], [2.538, 10.416, 13.895]]}, "structure_after_r2SCAN": {"cell_angstrom": [10.5, 10.5, 30.0], "elements": "O O Si O O O O O O Si Si O Si Si Si O O O Si O O O Si O O O Si Si O O Si O O O Si O Si O O Si O O O O O Si O Si O Si Si O O Si Si Si O O O O O Si O O O O Si Si O O O O Hf O O Hf Hf O O Hf O O O Hf O O O O O O O O O Hf O O O Hf Hf O O Hf O Hf O O Hf O Hf O Hf O O O Hf O Hf Hf O O O O O Hf Hf O Hf Hf Hf Hf O O O O O O Hf O O O O Hf O O O V O Sr O V O V O Sr O O V O O O O V O O O O O V O", "tags": "0111101110000010111110111110000101101110001000100110001101101110110101012112212111112221121122221122211112222121211112222211211211111122112222221111111111111111111111111", "positions_angstrom": [[4.499, 5.243, 8.193], [2.05, 2.806, 9.803], [6.97, 4.157, 12.198], [6.58, 5.698, 11.908], [3.508, 9.502, 16.218], [5.368, 9.921, 8.023], [7.116, 4.104, 13.822], [10.202, 7.892, 9.133], [10.44, 5.597, 10.563], [0.792, 3.009, 8.844], [7.914, 2.068, 6.569], [8.447, 5.785, 8.703], [2.76, 0.124, 5.829], [0.438, 2.083, 6.059], [9.506, 6.586, 9.672], [2.792, 8.955, 5.416], [4.35, 5.028, 13.355], [10.366, 10.049, 12.999], [0.349, 5.234, 12.116], [8.379, 7.195, 10.717], [1.688, 8.853, 11.664], [0.823, 3.657, 5.674], [3.086, 8.436, 10.904], [6.38, 1.044, 9.998], [6.652, 8.529, 11.615], [5.926, 2.954, 11.831], [2.592, 2.081, 11.127], [3.788, 9.513, 8.216], [1.086, 4.467, 8.125], [6.609, 2.054, 5.564], [2.963, 7.455, 6.246], [3.157, 7.017, 10.129], [4.731, 3.863, 5.939], [4.017, 1.484, 10.708], [4.346, 5.977, 9.662], [4.02, 1.155, 5.41], [3.307, 4.65, 12.173], [1.96, 5.52, 12.249], [4.156, 8.569, 12.102], [8.201, 5.135, 7.246], [9.337, 1.757, 5.816], [6.716, 5.608, 6.677], [9.028, 1.447, 12.066], [8.079, 3.522, 7.273], [2.84, 0.066, 7.448], [6.01, 0.874, 8.439], [5.741, 6.828, 9.813], [5.057, 2.26, 6.097], [9.622, 5.495, 6.475], [9.52, 2.838, 11.32], [5.501, 1.492, 11.302], [3.342, 8.028, 7.723], [1.396, 0.926, 5.369], [5.08, 5.308, 6.664], [9.231, 0.64, 13.539], [6.811, 7.018, 11.02], [7.493, 1.018, 7.76], [1.546, 0.925, 11.564], [8.255, 3.83, 11.304], [1.676, 6.366, 6.263], [4.108, 4.802, 10.751], [5.551, 9.223, 12.601], [9.973, 2.65, 9.765], [4.261, 6.503, 5.866], [3.416, 9.556, 9.781], [9.958, 5.763, 13.28], [0.707, 5.04, 6.613], [1.445, 10.176, 12.615], [0.707, 1.94, 7.641], [2.894, 3.092, 12.337], [5.08, 1.998, 7.71], [5.631, 0.333, 12.4], [8.274, 4.666, 23.003], [4.761, 10.11, 20.968], [8.288, 5.102, 17.098], [3.023, 2.079, 24.109], [6.523, 2.08, 24.111], [6.903, 7.556, 18.688], [4.772, 6.028, 24.484], [8.281, 9.13, 18.99], [1.233, 10.145, 20.912], [5.862, 8.811, 14.091], [6.392, 10.068, 18.833], [6.287, 0.779, 20.41], [-0.481, 8.802, 22.727], [8.275, 3.224, 24.533], [3.022, 8.801, 22.724], [4.577, 4.608, 20.647], [4.519, 3.275, 17.907], [3.026, 6.08, 22.525], [9.652, 2.785, 19.869], [1.57, 2.002, 20.033], [6.517, 8.8, 22.726], [8.267, 9.914, 23.01], [6.52, 6.082, 22.525], [8.268, 0.78, 24.483], [0.343, 6.108, 16.284], [-0.292, 6.583, 20.433], [4.77, 9.918, 23.014], [6.527, 3.551, 22.717], [1.272, 3.221, 24.527], [-0.266, 0.948, 20.43], [0.951, 0.082, 16.333], [4.628, 9.034, 17.905], [8.227, 5.013, 20.781], [-0.477, 6.082, 22.524], [4.775, 4.668, 23.002], [4.771, 0.783, 24.49], [-0.481, 7.325, 24.114], [4.555, 2.035, 20.247], [3.021, 7.326, 24.113], [8.242, 9.895, 16.726], [8.266, 8.47, 24.538], [4.975, 2.809, 14.877], [8.269, 3.888, 18.818], [9.817, 7.757, 18.494], [6.727, 6.489, 20.451], [-0.479, 2.078, 24.107], [1.27, 6.026, 24.48], [3.025, 3.55, 22.715], [1.271, 0.779, 24.48], [-0.482, 0.831, 22.524], [8.426, 7.75, 20.64], [6.682, 6.439, 17.035], [6.517, 7.325, 24.114], [-0.486, 5.246, 18.812], [0.958, 3.766, 19.309], [1.27, 9.913, 23.008], [9.562, 0.865, 16.763], [3.191, 6.36, 20.018], [3.859, 7.33, 18.354], [8.256, 10.455, 20.729], [1.157, 4.916, 20.905], [7.981, -0.22, 14.018], [3.028, 0.831, 22.526], [1.27, 8.469, 24.536], [2.983, 0.565, 20.38], [2.787, 4.464, 15.776], [6.518, 0.831, 22.527], [-0.477, 3.551, 22.713], [4.768, 8.472, 24.542], [1.274, 4.665, 23.002], [8.271, 6.028, 24.482], [4.773, 3.226, 24.528], [8.738, 2.527, 17.348], [2.766, 3.496, 17.015], [1.485, 7.363, 20.278], [9.598, 4.182, 15.008], [1.087, 3.099, 17.313], [6.817, 9.653, 15.425], [9.704, 1.607, 14.735], [5.409, 4.278, 14.555], [9.791, 0.103, 18.677], [9.308, 9.499, 10.576], [6.026, 8.348, 16.475], [6.401, 5.046, 18.837], [2.502, 0.232, 15.696], [5.525, 5.251, 15.953], [6.794, 2.627, 19.579], [8.403, 7.25, 16.206], [3.384, -0.142, 18.647], [5.168, 3.505, 19.427], [2.621, 4.697, 18.612], [5.95, 0.4, 15.819], [0.193, 3.544, 12.165], [4.887, 7.148, 20.704], [3.021, 1.768, 16.203], [9.609, 6.515, 17.218], [2.362, 10.473, 13.891]]}, "run_times": ["melt and quench of 2 cells with the learned potential PET-MAD, 64 runs (169 atoms): 2,301 to 7,429 s each on 4 vCPUs (AMD EPYC, Intel Xeon).", "r²SCAN relaxation, 128 runs (169 atoms): 111 to 795 s each on 16 vCPUs (AMD EPYC, Intel Xeon).", "HSE06 single point, 4 runs (169 atoms): 723 to 1,147 s each on 16 vCPUs (AMD EPYC, Intel Xeon)."]}